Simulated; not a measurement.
{"series": "RuH2(PF3)4* + H* → RuH(PF3)4* + H2*, on the clean faces of conductors", "what_changes": "the face", "about": "These values are gathered from the members' own records, and the series may have further members that aren't given here. A pair of members is compared in the methods that have both. The methods disagree on it if two put it in opposite orders, each by more than any stated margin, and it's otherwise too close to tell if one is within that margin. Signs are counted likewise. A percentage is null where the mean size is within the margin. Agreement between methods doesn't show that they're right.", "quantities": [{"quantity": "the reaction's energy, in eV", "methods_and_checks": ["Plane-wave PAW DFT. rev-vdW-DF2 made the structures and vibrations, from starts that learned potentials proposed, and r²SCAN+rVV10, optB88-vdW and RPBE are single points on those structures. optB88-vdW is close kin to rev-vdW-DF2, so their agreement shows little, and RPBE has no dispersion, so it binds large fragments too weakly. A star marks what is adsorbed. Each fragment is alone in its cell on a clean face, where a film that grows is crowded and rough. Energies are electronic, with no zero-point energy unless they say so. Against 9 binding energies of H, O and small molecules on Ru, Rh and Ir, derived from measurements, the mean absolute error was 0.33 eV (29% of the mean size) in rev-vdW-DF2, 0.49 (43%) in r²SCAN+rVV10, 0.33 (29%) in optB88-vdW and 0.29 (25%) in RPBE. In rev-vdW-DF2, all of them were too strong. RPBE's error is mostly that of NH₃ and two alkanes, which it binds too weakly or not at all. In rev-vdW-DF2, 7 differences between them of over 0.2 eV (0.61 on average) were 25% off, and 100% had the right sign. So rev-vdW-DF2 missed our pass mark (0.2 eV and 25%, with differences under 50% off and 85% right in sign). Trends between faces are barely tested. No measured case had a halogen, a precursor or a large ligand, or was on Mo or a compound. In all 26 whole reactions that were checked against tabulated enthalpies (of metal halides, carbonyls and RuO₄), all four methods put the way from the gaseous precursor to the film too far uphill, by a mean 1.6 to 1.9 eV a molecule (47% to 57% of the mean size). Their spread doesn't show this error, and how it's shared among the steps is unknown."], "members": [{"member": "CsCl-type RuSi(110)", "note": "RuH2(PF3)4* is taken as it lands from the gas, with no full bond from its Ru to the slab. A form with one may be much lower, and may be the one in which it lands on another face.", "rev-vdW-DF2": -0.06, "r²SCAN+rVV10": -0.1, "optB88-vdW": -0.03, "RPBE": -0.01}, {"member": "Ru(0001)", "note": "RuH2(PF3)4* is taken as it lands from the gas, with no full bond from its Ru to the slab. A form with one may be much lower, and may be the one in which it lands on another face. ", "rev-vdW-DF2": -1.35, "r²SCAN+rVV10": -1.73, "optB88-vdW": -1.12, "RPBE": -0.22}, {"member": "RuAl(100)", "note": "RuH2(PF3)4* is taken as it lands from the gas, with no full bond from its Ru to the slab. A form with one may be much lower, and may be the one in which it lands on another face.", "rev-vdW-DF2": -0.73, "r²SCAN+rVV10": -0.68, "optB88-vdW": -0.76, "RPBE": -0.57}, {"member": "RuAl(110)", "note": "RuH2(PF3)4* is taken as it lands from the gas, with no full bond from its Ru to the slab. A form with one may be much lower, and may be the one in which it lands on another face. RuH2(PF3)4* has a pose 0.10 eV lower in rev-vdW-DF2 that counts as broken, though its Ru–H distance is only 2.06 Å, so its energy depends on where a bond is taken to end.", "rev-vdW-DF2": -1.53, "r²SCAN+rVV10": -1.91, "optB88-vdW": -1.38, "RPBE": -0.73}], "agreement": {"margin": 0.05, "all methods but RPBE": {"on_each_member's_sign": {"agree": 3, "disagree": 0, "too_close_to_tell": 1}, "on_each_pair's_order": {"agree": 6, "disagree": 0}}, "all methods": {"on_each_member's_sign": {"agree": 3, "disagree": 0, "too_close_to_tell": 1}, "on_each_pair's_order": {"agree": 5, "disagree": 1}}, "r²SCAN+rVV10 against rev-vdW-DF2": {"on_each_member's_sign": {"agree": 4, "disagree": 0}, "on_each_pair's_order": {"agree": 6, "disagree": 0}, "mean_difference": -0.187, "mean_absolute_difference_as_percent_of_the_mean_size": 23.2, "mean_absolute_difference_in_changes_between_members_as_percent_of_their_mean_size": 32.4}, "optB88-vdW against rev-vdW-DF2": {"on_each_member's_sign": {"agree": 3, "disagree": 0, "too_close_to_tell": 1}, "on_each_pair's_order": {"agree": 6, "disagree": 0}, "mean_difference": 0.095, "mean_absolute_difference_as_percent_of_the_mean_size": 12.0, "mean_absolute_difference_in_changes_between_members_as_percent_of_their_mean_size": 17.9}, "RPBE against rev-vdW-DF2": {"on_each_member's_sign": {"agree": 3, "disagree": 0, "too_close_to_tell": 1}, "on_each_pair's_order": {"agree": 5, "disagree": 1}, "mean_difference": 0.535, "mean_absolute_difference_as_percent_of_the_mean_size": 58.3, "mean_absolute_difference_in_changes_between_members_as_percent_of_their_mean_size": 77.1}}}, {"quantity": "the barrier, as the rise from the reactants to the highest of them, the top and the products, in eV", "methods_and_checks": ["Plane-wave PAW DFT. rev-vdW-DF2 made the structures and vibrations, from starts that learned potentials proposed, and r²SCAN+rVV10, optB88-vdW and RPBE are single points on those structures. optB88-vdW is close kin to rev-vdW-DF2, so their agreement shows little, and RPBE has no dispersion, so it binds large fragments too weakly. A star marks what is adsorbed. Each fragment is alone in its cell on a clean face, where a film that grows is crowded and rough. Energies are electronic, with no zero-point energy unless they say so. Against 15 barriers of small molecules on Ru, Rh, Ir and NiAl, derived from measurements (three are those of functionals that match molecular beams, one of them RPBE), the mean absolute error was 0.41 eV (46% of the mean size) in rev-vdW-DF2, 0.50 (55%) in r²SCAN+rVV10, 0.35 (39%) in optB88-vdW and 0.16 (18%) in RPBE. On average rev-vdW-DF2 put the 7 from the gas 0.56 eV (77%) too low, the 5 splittings on the surface 0.29 eV (31%) too low and the 3 recombinations 0.28 eV (22%) too high. In rev-vdW-DF2, 29 differences between them of over 0.2 eV (0.87 on average) were 58% off, and 86% had the right sign. So rev-vdW-DF2 missed our pass mark (0.2 eV and 25%, with differences under 50% off and 85% right in sign). RPBE met it. Trends between faces are barely tested. No measured case had a halogen, a precursor or a large ligand, or was on Mo or a silicide. In all 26 whole reactions that were checked against tabulated enthalpies (of metal halides, carbonyls and RuO₄), all four methods put the way from the gaseous precursor to the film too far uphill, by a mean 1.6 to 1.9 eV a molecule (47% to 57% of the mean size). Their spread doesn't show this error, and how it's shared among the steps is unknown."], "members": [{"member": "CsCl-type RuSi(110)", "note": "On the lowest proposed path DFT couldn't converge this step's saddle, so the barrier is only an estimate, which may be too high or too low. RuH2(PF3)4* is taken as it lands from the gas, with no full bond from its Ru to the slab. A form with one may be much lower, and may be the one in which it lands on another face.", "rev-vdW-DF2": 0.33, "r²SCAN+rVV10": 0.36, "optB88-vdW": 0.36, "RPBE": 0.47}, {"member": "Ru(0001)", "note": "On the lowest proposed path DFT couldn't converge this step's saddle, so the barrier is only an estimate, which may be too high or too low. RuH2(PF3)4* is taken as it lands from the gas, with no full bond from its Ru to the slab. A form with one may be much lower, and may be the one in which it lands on another face. ", "rev-vdW-DF2": 0.0, "r²SCAN+rVV10": 0.0, "optB88-vdW": 0.0, "RPBE": 0.59}, {"member": "RuAl(100)", "note": "RuH2(PF3)4* is taken as it lands from the gas, with no full bond from its Ru to the slab. A form with one may be much lower, and may be the one in which it lands on another face.", "rev-vdW-DF2": 0.06, "r²SCAN+rVV10": 0.05, "optB88-vdW": 0.08, "RPBE": 0.24}], "agreement": {"margin": 0.05, "all methods but RPBE": {"on_each_member's_sign": {"agree": 1, "disagree": 0, "too_close_to_tell": 2}, "on_each_pair's_order": {"agree": 2, "disagree": 0, "too_close_to_tell": 1}}, "all methods": {"on_each_member's_sign": {"agree": 1, "disagree": 0, "too_close_to_tell": 2}, "on_each_pair's_order": {"agree": 1, "disagree": 2}}, "r²SCAN+rVV10 against rev-vdW-DF2": {"on_each_member's_sign": {"agree": 1, "disagree": 0, "too_close_to_tell": 2}, "on_each_pair's_order": {"agree": 2, "disagree": 0, "too_close_to_tell": 1}, "mean_difference": 0.00667, "mean_absolute_difference_as_percent_of_the_mean_size": 10.3, "mean_absolute_difference_in_changes_between_members_as_percent_of_their_mean_size": 12.1}, "optB88-vdW against rev-vdW-DF2": {"on_each_member's_sign": {"agree": 2, "disagree": 0, "too_close_to_tell": 1}, "on_each_pair's_order": {"agree": 3, "disagree": 0}, "mean_difference": 0.0167, "mean_absolute_difference_as_percent_of_the_mean_size": 12.8, "mean_absolute_difference_in_changes_between_members_as_percent_of_their_mean_size": 9.1}, "RPBE against rev-vdW-DF2": {"on_each_member's_sign": {"agree": 2, "disagree": 0, "too_close_to_tell": 1}, "on_each_pair's_order": {"agree": 1, "disagree": 2}, "mean_difference": 0.303, "mean_absolute_difference_as_percent_of_the_mean_size": 233.3, "mean_absolute_difference_in_changes_between_members_as_percent_of_their_mean_size": 136.4}}}]}